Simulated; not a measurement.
{"formula": "H3PO4", "space_group": "P2_1/c", "property": "the formation energy and the cohesive energy", "method": {"name": "the RPA on formation and cohesion, starting from the crystal as relaxed in r²SCAN+rVV10", "program": "VASP 6.6.1", "as_run": ["VASP calculated the energy by the RPA, with exact exchange, on r²SCAN's orbitals, for the structure that r²SCAN+rVV10 relaxed, and moved no atom."], "by_quantity": ["formation energy, cohesive energy: RPA"], "in_general": "Exact exchange plus correlation in the random-phase approximation (RPA), on r²SCAN's orbitals, for the relaxed crystal, its elements and most free atoms, without vibrations. It takes metals and magnets. In our tests it missed 41 measured formation enthalpies by 0.05 eV per atom on average, and r²SCAN by 0.07. Twelve light insulators' cohesive energies were 0.1 to 0.4 eV per atom below the measurements in Goldzak et al. (2022). VASP gives the exchange and correlation energies. In a second check, our DFT code repeats them for the crystal and most elements, but no free atom. Our own scripts combine and extrapolate runs with several cutoffs, k-meshes, boxes and frozen cores.", "caveats": ["In our tests the RPA bound most nonmagnetic oxides and fluorides too weakly, usually by under 0.1 eV per atom, and at worst by about 0.2.", "The error is judged from the changes with the k-mesh and from tests against a second program. The cohesive energy's error also has an allowance for the free atoms, which is largest, and partly a guess, for an open d shell. Both errors leave out the RPA's own error.", "The RPA's orbitals, r²SCAN's and not PBEsol's, were chosen here partly because they matched measured energies and volumes slightly better, in tests that may have included this crystal."]}, "notes": ["VASP calculated the energy by the RPA, with exact exchange, on r²SCAN's orbitals, for the structure that r²SCAN+rVV10 relaxed, and moved no atom.", "The error is judged from the changes with the k-mesh and from tests against a second program. The cohesive energy's error also has an allowance for the free atoms, which is largest, and partly a guess, for an open d shell. Both errors leave out the RPA's own error. Between two forms of one formula the elements cancel, which usually leaves an error of 0.01 to 0.025 eV per atom. The calculations went as far as 12 k-points for H₃PO₄, with reduced cutoffs on the finest mesh."], "structure": {"cell": {"a": 5.626, "b": 4.752, "c": 11.34, "beta": 94.64}, "sites": [["H", "4e", 0.0297, 0.1471, 0.3235], ["H", "4e", 0.226, 0.0607, 0.962], ["H", "4e", 0.355, 0.0174, 0.6731], ["P", "4e", 0.2936, 0.6857, 0.8628], ["O", "4e", 0.1841, 0.113, 0.3747], ["O", "4e", 0.2098, 0.6799, 0.2467], ["O", "4e", 0.2231, 0.6442, 0.4722], ["O", "4e", 0.4321, 0.155, 0.6196]], "relaxed_in": "r²SCAN+rVV10", "starting_structure": "a calculated one from the Materials Project"}, "values": {"formation_energy_by_the_RPA_in_eV_per_atom": -1.57, "cohesive_energy_by_the_RPA_in_eV_per_atom": 4.09}, "notes_on_the_results": {"notes": ["Formation energy by the RPA: −1.57 ± 0.03 eV per atom, from H₂ molecules, black P (space group Cmce) and O₂ molecules, whose energies were found beforehand. Solid P is as r²SCAN+rVV10 relaxed it.", "r²SCAN+rVV10 itself gives a formation energy of −1.641 eV per atom. In our tests the RPA bound most nonmagnetic oxides and fluorides too weakly, usually by under 0.1 eV per atom, and at worst by about 0.2.", "Cohesive energy by the RPA: 4.09 ± 0.05 eV per atom, from free atoms, without zero-point motion. For comparison, it gives 2.32 for H₂ molecules, 3.34 for black P and 2.46 for O₂ molecules, in eV per atom.", "r²SCAN+rVV10 itself gives a cohesive energy of 4.38 eV per atom. On the same structure as the RPA, exact exchange alone gives 2.6 eV per atom."], "on_the_method": {"uncertainty_of_the_calculation": {"formation energy": "0.03 eV per atom", "cohesive energy": "0.05 eV per atom"}}}, "run_times": {"this_calculation": ["Choice of k-meshes: 2 s on 4 vCPUs (Intel Xeon).", "VASP, r²SCAN ground state, 4 runs (32 atoms): from 62 s (4 k-points) to 18 min (432 k-points) on 16 vCPUs (AMD EPYC), summing to 21 min.", "VASP, RPA@r²SCAN total energy with its ground state (32 atoms, 4 k-points, 540 eV cutoff, all bands, 360 eV response cutoff): 4.2 h on 32 vCPUs (Intel Xeon).", "VASP, RPA@r²SCAN total energy at reduced cutoffs with its ground state (32 atoms, 4 k-points, 400 eV cutoff, bands to 220 eV, 150 eV response cutoff): 10 min on 16 vCPUs (Intel Xeon).", "VASP, RPA@r²SCAN total energy at reduced cutoffs with its ground state, 2 runs (32 atoms, 400 eV cutoff, bands to 220 eV, 150 eV response cutoff): 10 min (6 k-points) and 21 min (12 k-points) on 32 vCPUs.", "Together these used 159 vCPU-hours."]}}